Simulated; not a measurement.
{"formula": "KZnPO4", "space_group": "Pna2_1", "property": "Seebeck coefficient against doping and temperature", "of": {"carriers": "holes"}, "method": {"name": "Boltzmann equation at a constant relaxation time, on r²SCAN's bands with spin–orbit coupling", "program": "The DFT code and BoltzTraP2 26.3.1", "known_error": "In our only tests with gaps over 1 eV in r²SCAN, on three oxides and TiCoSb, whose gaps reach 2.2 eV, it fell short of all 14 measured coefficients, typically by a third. Our checks add no k-points between the lines that a note describes, so a value can occasionally be off by several times what they show, above all where many bands cross near an edge, as in a supercell."}, "notes": ["Each mass is that of one parabolic band with as many holes and the same conductivity or Seebeck coefficient.", "The values without an axis are for grains of all orientations side by side.", "While one sign of carrier conducts, the coefficient depends on how the relaxation time changes with energy, and not on its length. The second set of values has scattering in proportion to the density of states, which in doped crystals missed measurements by more, nearly always falling short, and sometimes had the wrong sign.", "Doping only moves the Fermi level in the static crystal's bands, which is crude at 10²¹ per cm³. Phonon drag and polarons are left out, and whether the crystal can be so doped or so heated isn't calculated.", "The remaining notes are on the crystal's structure and ground state.", "A real form can lie above another if it is made at high pressure or temperature. DFT can also misrank two forms, as r²SCAN puts rutile above anatase, and hcp Co above bcc.", "The gap in r²SCAN is typically 20 to 30% too narrow, by our tests."], "caution": "Some of these results are doubtful; see the notes after them.", "values": {"net_doping_per_cm3": [1e+18, 1e+19, 1e+20, 1e+21], "seebeck_coefficient_microvolt_per_K": {"300 K": [784, 586, 387, 192], "600 K": [852, 653, 455, 257], "900 K": [887, 689, 491, 292]}, "seebeck_coefficient_with_scattering_by_density_of_states_microvolt_per_K": {"300 K": [748, 550, 352, 154], "600 K": [827, 629, 430, 234], "900 K": [883, 685, 486, 290]}, "seebeck_coefficient_by_axis_microvolt_per_K": {"a": {"300 K": [808, 610, 412, 219], "600 K": [885, 686, 488, 291], "900 K": [918, 719, 521, 322]}, "b": {"300 K": [761, 562, 364, 164], "600 K": [820, 621, 423, 224], "900 K": [857, 659, 460, 262]}, "c": {"300 K": [818, 619, 421, 227], "600 K": [876, 677, 479, 280], "900 K": [902, 703, 505, 306]}}, "conductivity_over_relaxation_time_1e18_per_ohm_m_s": {"300 K": [0.0024, 0.024, 0.24, 2.2], "600 K": [0.0013, 0.013, 0.13, 1.2], "900 K": [0.00089, 0.0089, 0.089, 0.85]}, "conductivity_over_relaxation_time_by_axis_1e18_per_ohm_m_s": {"a": {"300 K": [0.00097, 0.0097, 0.096, 0.9], "600 K": [0.00065, 0.0065, 0.065, 0.63], "900 K": [0.00053, 0.0053, 0.052, 0.51]}, "b": {"300 K": [0.0042, 0.042, 0.41, 3.5], "600 K": [0.0018, 0.018, 0.17, 1.6], "900 K": [0.001, 0.01, 0.1, 0.97]}, "c": {"300 K": [0.0022, 0.022, 0.22, 2.1], "600 K": [0.0015, 0.015, 0.15, 1.4], "900 K": [0.0011, 0.011, 0.11, 1.1]}}, "fermi_level_below_the_valence_band_top_eV": {"300 K": [-0.19, -0.13, -0.07, -0.01], "600 K": [-0.43, -0.32, -0.2, -0.07], "900 K": [-0.69, -0.51, -0.34, -0.15]}, "conductivity_mass_in_electron_masses": {"300 K": [12, 12, 12, 13], "600 K": [22, 22, 22, 23], "900 K": [32, 32, 32, 33]}, "seebeck_mass_in_electron_masses": {"300 K": [9.5, 9.5, 9.4, 8.9], "600 K": [8.0, 8.0, 8.0, 7.8], "900 K": [7.0, 7.0, 7.0, 6.9]}, "highest_power_factor_over_relaxation_time_1e10_W_per_m_K2_s": {"300 K": 7.9, "600 K": 8.0, "900 K": 7.3}, "doping_at_that_power_factor_per_cm3": {"300 K": 1e+21, "600 K": 1e+21, "900 K": 1e+21}, "seebeck_coefficient_at_that_power_factor_microvolt_per_K": {"300 K": 192, "600 K": 257, "900 K": 292}, "gap_of_these_bands_eV": 4.77}, "structure": {"cell": {"a": 8.513, "b": 8.991, "c": 5.305}, "sites": [["K", "4a", 0.0029, 0.236, 0], ["Zn", "4a", 0.1965, 0.5845, 0.0092], ["P", "4a", 0.2087, 0.4238, 0.506], ["O", "4a", 0.0303, 0.4214, 0.48], ["O", "4a", 0.2178, 0.9366, 0.7398], ["O", "4a", 0.235, 0.7815, 0.1404], ["O", "4a", 0.2375, 0.0592, 0.1637]], "relaxed_in": "r²SCAN", "starting_structure": "a calculated one from the Materials Project"}, "ground_state": {"method": "r²SCAN", "program": "dft", "energy_above_hull_meV_per_atom": 10, "magnetic_order": "none"}, "notes_on_the_results": {"notes": ["The holes are so heavy that they may hop rather than move in bands, which the calculation assumes.", "The bands have a gap of 4.77 eV, against a gap of 4.77 eV without spin–orbit coupling.", "Within 0.3 eV of their top, the valence bands have maxima at a point near k = (0.12, 0, 0.26) (one valley, in one spin–orbit branch), at Γ (one valley, in one spin–orbit branch), at the zone-boundary point k = (0.5, 0, 0) (one valley, 0.03 eV lower), at the zone-boundary point k = (0.5, 0, 0) (one valley, shared by 2 bands, 0.06 eV lower) and further off at other points. Here k is in the reciprocal axes of the conventional cell. Valleys with a barrier of under 15 meV between them count as one. Where the coupling parts the spins, a valley that is named for a point may lie beside it. Where two bands cross, the interpolation can make the crossing look like a valley.", "The sums count the calculated bands' states within 1.2 eV of the band edges, with BoltzTraP2's limit on the Fermi function's argument (fd._FD_XMAX) set to 60. For the second set, our script finds the mean squared velocity at each energy in bins of 0.005 meV, on up to eight randomly shifted k-meshes.", "BoltzTraP2 interpolated the bands from 246 k-points that symmetry leaves distinct, and misses further points near the edges by about 1 meV. The crystal's lattice planes lie up to 9.0 Å apart, so each k-point near a band edge was put on a line of 12 across the zone, at right angles to those planes. As a check, the sums were repeated with lines of half as many, and with a Fourier series that is smoother from one line to the next, each time with other random shifts. That changes the given tables of Seebeck coefficients and conductivities by 1% or less, with a coefficient's size taken as at least 86 μV/K and at most 500.", "The highest power factor is sought among the dopings of 10¹⁷ to 10²¹ per cm³ that give the coefficient the carriers' own sign, and leave the Fermi level within 0.5 eV of the gap. At 300, 600 and 900 K it is still rising at one of those limits.", "The remaining notes are on the crystal's structure and ground state.", "The crystal lies 10 meV per atom above another structure of this formula, one from the Materials Project in space group P6_3."]}, "run_times": {"this_property": ["r²SCAN+SOC single point with band energies, 3 runs (28 atoms, 24 k-points): from 30 s (bands at 29 k-points) to 92 s (bands at 57 k-points) on 16 vCPUs, summing to 3.1 min.", "r²SCAN+SOC single point with band energies (28 atoms, 24 k-points, bands at 170 k-points): 4.7 min on 16 vCPUs (Intel Xeon).", "BoltzTraP2, band interpolation and Boltzmann transport, 3 runs (28 atoms, 34 bands): from 20 s (246 irreducible k-points) to 23 s (175 irreducible k-points) on 4 vCPUs (AMD EPYC), summing to 64 s.", "BoltzTraP2, band interpolation and search for valleys (28 atoms, 34 bands, 82 irreducible k-points): 3 s on 4 vCPUs (AMD EPYC).", "Together these used 2.1 vCPU-hours."]}}